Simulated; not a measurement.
{"formula": "BaOsO3", "space_group": "Pm-3m", "property": "plasma frequency and Fermi velocity", "method": {"name": "r²SCAN", "program": "The DFT code and BoltzTraP2 26.3.1", "known_error": "In our tests on 28 metals, its plasma frequencies missed the measured ones by 13% in the median and were mostly too high, most of all in the magnets Fe and FeSn, at 1.7 and 2.6 times the measured."}, "notes": ["BoltzTraP2 interpolated the bands from 207 irreducible k-points. The sums over the Fermi surface are at 300 K, without spin–orbit coupling, averaged over magnetic domains. The plasma frequency is Drude's, unscreened. All electrons are taken to have one mean free path λ, which isn't calculated. Correlations that make electrons heavier are left out.", "These are the figures of the magnetic order that is given, and can change much with that order.", "The remaining notes are on the crystal's structure and ground state.", "A real form can lie above another if it is made at high pressure or temperature. DFT can also misrank two forms, as r²SCAN puts rutile above anatase, and hcp Co above bcc.", "Without a U, r²SCAN can turn an insulating oxide or halide with moments into a metal.", "The magnetic orders were compared without spin–orbit coupling, which is strong on Os, and can change which is lowest.", "r²SCAN can give a metal moments that are too large, or that the real one lacks, and can choose the wrong order."], "caution": "The crystal's structure or ground state is in some doubt; see the notes after the results.", "values": {"plasma_frequency_eV": 3.03, "rms_fermi_velocity_1e5_m_per_s": 4.92, "resistivity_times_mean_free_path_1e-16_ohm_m2": 27.5}, "structure": {"cell": {"a": 4.027}, "sites": [["Ba", "1a", 0, 0, 0], ["Os", "1b", 0.5, 0.5, 0.5], ["O", "3c", 0, 0.5, 0.5]], "relaxed_in": "r²SCAN", "starting_structure": "a calculated one from the Materials Project"}, "ground_state": {"method": "r²SCAN", "program": "dft", "energy_above_hull_meV_per_atom": 96, "magnetic_order": "antiferromagnetic"}, "notes_on_the_results": {"notes": ["On their own k-mesh, these sums have 0.19 states per eV and atom at the Fermi level.", "The remaining notes are on the crystal's structure and ground state.", "Another structure of this formula, one built by analogy with a form of BaRuO₃, in space group P6_3/mmc, lies 46 meV per atom below the crystal.", "In its magnetic order, a distortion strains the crystal by up to 1.2%, which is averaged out in the structure that is given.", "Spin–orbit coupling takes the ground state's density of states at the Fermi level from 0.20 to 0.41 per eV per atom.", "By the formula's charges, its Os has four 5d electrons, and in an octahedron spin–orbit coupling usually leaves such an ion with no moment (J = 0). So the real crystal may well have no moments on Os, and no order of them. In our tests K₂OsBr₆ and Ba₂YIrO₆ kept their moments even with the coupling, though both are really non-magnetic (Warzanowski et al., doi:10.1103/PhysRevB.108.125120, 2023; and Hammerath et al., arXiv:1707.06027, 2017)."]}, "run_times": {"this_property": ["r²SCAN single point with band energies, 5 runs (20 atoms, 432 k-points, spin-polarised): from 25 s (bands at 40 k-points) to 76 s (bands at 320 k-points) on 16 vCPUs (AMD EPYC), summing to 3.6 min.", "BoltzTraP2, band interpolation and Boltzmann transport, 3 runs (20 atoms, 24 bands): from 4 s (40 irreducible k-points) to 6 s (207 irreducible k-points) on 4 vCPUs (Intel Xeon), summing to 14 s.", "Together these used 59 vCPU-minutes."]}}